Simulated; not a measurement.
{"formula": "La3ScGe2", "space_group": "Immm", "property": "magnetic ground state among collinear orders", "method": {"name": "r²SCAN", "program": "dft", "known_error": "On metals with no moment on V to Ni or in an f shell in our tests, it told rightly whether a magnet has a net moment or is an antiferromagnet in 4 of 7, gave moments to 7 of 18 that have no magnetic order, and made weak magnets' moments several times too large. Its competing phases and elements may have used any of our builds. Put on one zero, their energies agreed within 0.13 meV per atom in nine of ten, but about one magnetic run in fifty ended in another state."}, "notes": ["The moments are spins alone, and a site's is that within a sphere whose radius is about 0.4 of its atom's shortest bond.", "A label such as La1 counts that element's sites, in the structure's order.", "The polarisation is averaged over about 0.1 eV."], "caution": "Some of these results are doubtful; see the notes after them.", "values": {"magnetic_order": "ferromagnetic", "kind_of_order_is_decided_in_this_method": true, "net_moment_μB_per_formula_unit": 2.16, "magnetisation_T": 0.15, "site_moments_μB": {"La1": 0.22, "La2": 0.23, "Sc": 0.39, "Ge": -0.06}, "spin_polarisation_at_fermi_level_percent": 18, "list_of_orders": [{"order": "parallel spins", "energy_meV_per_magnetic_atom": 0}, {"order": "another order (0.2 μB on only 1/3 of the La)", "energy_meV_per_magnetic_atom": 16.4}, {"order": "spins opposed in all of the Sc–Sc pairs at 4.40 Å and all at 4.69 Å (no moment on La)", "energy_meV_per_magnetic_atom": 17.8}, {"order": "spins opposed in all of the Sc–Sc pairs at 4.40 Å and none at 4.69 Å (0.1 μB on La and 0.2 μB on Sc)", "energy_meV_per_magnetic_atom": 19.1}]}, "structure": {"cell": {"a": 4.397, "b": 4.689, "c": 16.544}, "sites": [["La", "2a", 0, 0, 0], ["La", "4j", 0.5, 0, 0.1803], ["Sc", "2c", 0.5, 0.5, 0], ["Ge", "4j", 0.5, 0, 0.3731]], "relaxed_in": "r²SCAN", "starting_structure": "a calculated one from the Alexandria database"}, "ground_state": {"method": "r²SCAN", "program": "dft", "energy_above_hull_meV_per_atom": 79}, "notes_on_the_results": {"notes": ["By their coarse meshes of k-points, the list's energies can be several meV off.", "DFT often gives a metal weak moments that the real one lacks, so this one's may not be real.", "This is the lowest state found from 13 collinear starts. The list's distances and energies, per La or Sc atom, are from rougher runs with fewer k-points, on the structure relaxed from parallel spins. With the full k-points, and relaxed only where that promised a gain, the best other state lies 16.3 meV per La or Sc atom higher. The list leaves out the state without moments, which lies at +23."]}}